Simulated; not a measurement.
{"material": "amorphous Si₆₀H₁₉N₁₁C₁₀ at 2.290 g/cm³", "nominal_atomic_percent": {"C": 10.0, "H": 19.0, "N": 11.0, "Si": 60.0}, "how_its_cells_were_made": "Learned potentials (NEPs) cooled 6 melts of about 113 atoms (starting temperature 3300 to 3600 K) at 7.2 to 7.9 K/ps, at the stated density. Of several coolings of each, the amorphous one of lowest energy was annealed by the learned potential PET-MAD. The amorphous ones were 6 from NEP89. VASP, in r²SCAN+rVV10 without spin, then relaxed each glass's atoms at 0 K. Springs hindered gas molecules from forming while it was hot. The density is an input. So fast a quench leaves far more dangling bonds than a real film has, and the composition may really crystallise or unmix.", "caution": "Some of these results are doubtful; see the notes after them.", "cell": "Number 6 of 6. One cell's values scatter about the glass's.", "atoms_in_the_cell": {"C": 11, "H": 21, "N": 13, "Si": 67}, "structure": {"method": "A learned potential's quench, last relaxed in r²SCAN+rVV10 by our DFT code.", "cubic_cell_side_angstrom": 11.715, "positions_angstrom": {"C": [[3.49, 6.68, 10.93], [0.35, 4.27, 7.92], [9.47, 9.86, 8.62], [10.32, 5.83, 0.69], [1.79, 8.42, 8.95], [5.83, 1.85, 11.14], [3.14, 5.76, 7.93], [1.27, 6.13, 1.47], [0.68, 5.72, 10.04], [10.43, 9.06, 9.5], [8.08, 9.83, 9.18]], "H": [[4.32, 7.34, 10.66], [6.55, 2.44, 10.57], [5.56, 4.43, 8.82], [3.76, 9.3, 1.49], [8.72, 1.67, 11.1], [10.47, 1.77, 1.22], [3.0, 10.26, 11.65], [5.54, 8.65, 0.51], [9.81, 10.91, 8.56], [5.39, 0.91, 1.93], [5.25, 2.53, 0.05], [2.99, 7.14, 0.07], [1.25, 2.69, 4.49], [9.03, 3.45, 0.87], [6.09, 6.63, 10.34], [10.38, 8.0, 9.21], [4.81, 4.39, 10.2], [7.03, 1.4, 8.67], [6.38, 1.22, 0.12], [2.47, 3.51, 6.48], [10.84, 0.77, 9.1]], "N": [[8.07, 3.75, 7.88], [7.56, 7.05, 0.77], [0.64, 11.07, 10.79], [0.17, 8.27, 11.46], [7.98, 4.98, 10.65], [3.05, 1.04, 10.93], [10.1, 3.88, 10.09], [5.54, 5.17, 0.74], [0.46, 3.69, 1.48], [0.74, 2.37, 10.36], [9.66, 5.97, 8.3], [2.93, 3.09, 8.99], [2.88, 3.88, 0.02]], "Si": [[3.81, 1.8, 8.16], [10.8, 1.38, 6.07], [11.2, 10.9, 2.48], [9.22, 7.27, 1.12], [4.65, 0.84, 10.09], [8.48, 1.34, 5.79], [10.16, 8.88, 11.41], [11.48, 2.64, 4.24], [2.53, 0.42, 4.35], [0.05, 3.88, 9.74], [7.75, 9.85, 2.82], [7.41, 4.4, 4.01], [3.16, 9.63, 8.46], [6.79, 5.93, 11.44], [2.15, 0.07, 7.95], [11.43, 5.18, 2.05], [8.79, 0.33, 0.02], [6.57, 8.29, 1.51], [5.52, 5.1, 2.53], [9.39, 9.2, 6.79], [1.46, 0.39, 2.22], [8.78, 6.83, 7.0], [4.07, 2.28, 4.46], [11.68, 2.14, 1.99], [6.09, 10.8, 4.22], [0.53, 0.78, 9.57], [3.53, 8.61, 2.79], [11.56, 9.41, 5.84], [8.74, 3.81, 6.2], [2.62, 6.81, 6.42], [11.47, 8.79, 3.54], [2.04, 4.39, 1.45], [7.17, 2.29, 7.49], [3.43, 4.26, 3.34], [2.44, 2.65, 10.59], [9.27, 8.01, 3.35], [8.96, 6.0, 4.71], [0.52, 9.21, 10.05], [0.87, 11.57, 5.99], [11.42, 6.01, 8.37], [1.93, 5.74, 4.5], [6.48, 6.97, 7.45], [5.08, 2.96, 6.53], [2.21, 4.15, 7.81], [2.2, 11.5, 0.05], [0.25, 6.55, 11.66], [3.91, 8.76, 6.33], [4.19, 4.99, 11.36], [5.1, 10.29, 9.74], [5.98, 8.01, 5.49], [8.83, 4.65, 9.14], [10.83, 11.0, 0.2], [7.97, 2.07, 3.62], [4.96, 5.15, 7.67], [7.37, 10.39, 10.7], [1.59, 7.36, 2.84], [5.42, 7.31, 3.31], [6.58, 9.36, 8.22], [8.95, 0.17, 2.38], [11.05, 3.64, 6.54], [11.26, 5.06, 4.46], [7.25, 9.93, 6.03], [9.39, 4.46, 11.57], [5.82, 1.23, 3.32], [2.34, 6.61, 9.48], [0.8, 7.86, 7.35], [3.81, 10.18, 4.47]]}}, "density": {"method": "It's an input.", "g_per_cm3": 2.29}, "pressure": {"method": "The static pressure at that density, in r²SCAN+rVV10 by our DFT code.", "known_error": "It was within 1.5 GPa of VASP's in 19 films. It depends on the quench, and isn't a prediction of a deposited film's stress.", "gpa": -0.2}, "thermal_conductivity": {"method": "Calculated by the harmonic theory of Allen and Feldman, in r²SCAN+rVV10 without spin, by our plane-wave PAW DFT code. That relaxed the cell's atoms again at its volume, to 0.003 eV/Å, and found its force constants by perturbation theory, at 500 eV and the k-point (¼, ¼, ¼). They were interpolated to 4×4×4 wavevectors. The long-ranged forces of the Born charges are left out in this cell, where the filled and empty levels at that k-point, which may be a defect's, lie within 0.5 eV, and the levels there are smeared by 0.05 eV. A mode's diffusivity sums its couplings to the others by the heat flux, and we gave that sum's delta function a Gaussian's standard deviation of 1.3 meV, which is four spacings of the lower half of the modes. The modes have Bose–Einstein statistics, and the structure is frozen at every temperature. Anharmonicity, the long free paths of sound waves, any electrons' heat and a film's interfaces are left out.", "known_error": "It failed its check, and can read far too low. For 17 films of silicon nitride, silicon and carbon at room temperature, it gave a median 0.7 of the measured value, and 0.4 to 1.0 for eight in ten. It told them apart no better than one constant does. Hydrogenated silicon came out at a third of the measured value, and a bulk diamond-like carbon at under a tenth. Three carbon films read 0.8 to 1.5 at room temperature, and 0.4 to 0.9 at 100 K.", "cautions": ["Some of these results are doubtful; see the notes after them."], "at_300_k_w_per_m_k": 0.676, "along_x_y_and_z_at_300_k_w_per_m_k": [0.742, 0.645, 0.642], "by_temperature_w_per_m_k": {"100 K": 0.371, "150 K": 0.507, "200 K": 0.59, "250 K": 0.642, "300 K": 0.676, "400 K": 0.716, "500 K": 0.737, "600 K": 0.749}, "notes_on_the_results": {"cautions": ["In this cell, halving or doubling the Gaussian changes the value at 100 K by 12%.", "It had an imaginary mode of 32.0 cm⁻¹ at Γ, and was pushed along that and relaxed again."]}}, "notes_on_the_results": {"caution": ["Some or all of this glass's cells have partly unmixed, into domains about as wide as a cell. So the values can depend on the cell's size, and needn't be a uniform glass's."]}, "run_times": ["r²SCAN+rVV10 relaxation, perturbation theory and Allen–Feldman sums in our DFT code (112 atoms): 1,278 s on 16 vCPUs (AMD EPYC)."]}